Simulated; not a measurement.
{"subject": "A step of wet etching: the Ge–Ge bond of GeH–Ge at a corner of a ten-atom cage cut from germanium and capped with H, as on a (111) face, attacked in water by HF₂⁻, with 3 further water molecules", "context": "The cluster is a free molecule that stands for one site of germanium, with no lattice to hold it. The etchant is met in buffered and dilute HF. Clusters and etchants are crossed systematically, so this needn't be a workable etch, and one step's rate isn't a film's etch rate.", "cluster_smiles": "[GeH2]1[GeH]2[GeH2][GeH]3[GeH2][GeH]1[GeH2][GeH:1]([GeH2]2)[GeH2:2]3", "etchant_smiles": "[F-:3].F", "numbered_atoms": "1 is the centre, 2 leaves it, and 3 or an atom like it attacks. Protons on N, O, S and halogens are free to move, so the names are of the starting forms.", "total_charge": -1, "method": {"search": "A learned potential (OrbMol-v2), with a correction for the solvent that we fitted to DFT, searched at random for the complexes, intermediates and saddles, with protons passing directly or by way of the other molecules. It kept only paths on which the named etchant breaks the named bond, though a water may bind the centre too, and which leave the cluster's other bonds whole. So an attack by another of the molecules, on another bond or on a capping group may be faster. Most of that search ran on a quicker network that we taught to copy the potential, which then refined the lowest. All structures are closed shells, so no path by way of radicals, or of the solid's own electrons and holes, was searched.", "structures_and_vibrations": "B3LYP-D4 in PySCF, in a C-PCM continuum of water with SMD's radii (but at least 2 Å for metals), then converged the lowest candidates, followed each saddle downhill to both its ends by relaxations in short steps, and gave the vibrations, by differences of its forces. Its basis is def2-SVP on H to F, and def2-TZVP on heavier atoms without the main groups' f functions, with diffuse functions on N, chalcogens and halogens. Every structure, vibration and energy here is from DFT or beyond. ", "energies": "Final energies are single points by PySCF, in the def2-TZVPD basis with density fitting, in SMD's continuum of water at 25 °C, with SMD18's radii for Br and I and at least 2 Å for each metal. Elements past Kr have def2's scalar-relativistic core potentials, and there is no other relativity, no spin–orbit coupling and no counterpoise correction. The second continuum is C-PCM, with 1.2 times the van der Waals radii (1.32 Å for H, and at least 2.4 Å for metals) and no surface tensions. The values in a vacuum are on the same structures. There most ions with two or more negative charges don't bind their last electrons, which only the basis holds in.", "charges_and_bond_orders": "Charges, Wiberg's bond orders (both in intrinsic atomic orbitals) and frontier levels are ωB97M-V's in SMD. Atoms are numbered by their lines in that point's own structure, and angles are in degrees.", "free_energies": "A free energy adds to each method's energy the zero-point and thermal terms of a rigid rotor and harmonic oscillator, with Grimme's free-rotor entropy for soft modes, at 1 mol/L. Each state is the lowest arrangement that was found for it, with no symmetry number or entropy of conformers, so values are for one bond. Changes of conformer and of hydrogen bonds, the moves of protons away from an intermediate's centre or within the reactants' and products' complexes, and a metal's uptake of water are all taken to be fast.", "barriers_and_rates": "The barrier is the largest rise in free energy along the path, from the separate reactants, their complex, or any intermediate that is reached before that rise's top. B3LYP-D4, with estimated thermal terms, judges which minima off the path are so reached. But where such a minimum seemed deep enough to raise the barrier, and its way in lay within about 30 kJ/mol of that top, ωB97M-V at 25 °C settles it for all methods. Every method's barrier is along the path that is lowest by ωB97M-V, which needn't be its own lowest. Rates are Eyring's, with no tunnelling or recrossing. The continuum is that of pure water at 25 °C at every temperature, which is a rough stand-in for a hot or concentrated bath, and its own entropy is counted in the energy. Bringing molecules together costs a gas's entropy here, so a barrier from the separate reactants probably grows too fast with temperature, by roughly 15 kJ/mol in 100 K, and these rates give no reliable activation energy."}, "known_errors": "These calculations missed their check against measurements, in every method. On 31 measured rates of molecules in water, ωB97M-V's barriers are 13 kJ/mol (17%) off on average, which is over a hundredfold in rate. It orders 49 of 53 clearly different pairs of molecules' rates rightly, but its differences are about as far off as the measured ones are large. Against 19 etch rates of Si, Ge and their compounds, each taken as one site's barrier, it's 27 kJ/mol (30%) off, and orders only 16 of 21 clear pairs rightly, so it doesn't predict selectivities. Its 22 activation energies are 30 kJ/mol (51%) too low on average. No molecule tested an oxidation, fluoride's attack on Si, or any bond of Si or Ge but Si–O, and nothing tested HfO₂, ZrO₂, a low-k film or any III–V compound but AlN. For bonds of Ge, ωB97M-V rightly makes SiGe slower than Si in TMAH, but with a barrier 40 kJ/mol (46%) too high. That of Ge in H₂O₂ is 57 (83%) too high, which wrongly makes it slower than Si there, though it really etches far faster. In our own tests, three new searches in place of the one, with an earlier and less thorough way of following them up, moved 102 barriers by 4 kJ/mol (6%) on average, 13 of them by over 10, and by at most 26. Converging and vibrating the structures again in a triple-zeta basis on every atom moved 21 smaller cases' barriers by 1.2 kJ/mol (1.4%) on average, and by at most 4. The forces leave out the grid's response. Adding it, on a finer grid, moved 34 structures' free energies by 0.3 kJ/mol on average (0.4% of a typical barrier), and by at most 3.", "separate_reactants": {"about": "The zero of every level is the cluster alone at 1 mol/L, and the etchant together with its waters at 1 mol/L, each in the continuum. The etchant's waters are arranged as in a further search, for forms with fewer hydrogen bonds, whose softer vibrations lower the free energy. ", "cluster": {"centre": "Ge8", "centre's_charge": 0.04, "centre's_neighbours": [{"atoms": "Ge8–Ge10", "group": "GeH₂(Ge), which leaves", "length_ang": 2.441, "bond_order": 0.98, "charge": 0.17}, {"atoms": "Ge8–Ge7", "group": "GeH₂(Ge)", "length_ang": 2.441, "bond_order": 0.98, "charge": 0.17, "angle_from_the_leaving_atom": 109}, {"atoms": "Ge8–Ge9", "group": "GeH₂(Ge)", "length_ang": 2.441, "bond_order": 0.98, "charge": 0.17, "angle_from_the_leaving_atom": 109}, {"atoms": "Ge8–H22", "group": "H", "length_ang": 1.553, "bond_order": 0.96, "charge": -0.06, "angle_from_the_leaving_atom": 110}], "highest_filled_eV": -8.899, "lowest_empty_eV": 0.932}, "etchant_with_its_waters": {"molecules": "HF₂⁻ + 3 H₂O", "highest_filled_eV": -11.33, "imaginary_modes_counted_as_real_per_cm": ["52i"]}}, "mechanism": "direct: no adduct of the new group was found to lie on the path", "lowest_path_found": [{"point": "the reactants' complex", "molecules": "Ge₁₀H₁₆ + HF₂⁻ + 3 H₂O", "free_energy_at_25_C_kJ_per_mol": {"ωB97M-V": 33.3, "PBE0-D3(BJ)": 31.1, "r²SCAN-D4": 29.8, "LC-ωPBE-D3(BJ)": 32.9, "ωB97M-V in C-PCM": 44.4}, "energy_without_thermal_terms_by_ωB97M-V_kJ_per_mol": -33.3, "centre": "Ge8", "centre's_charge": 0.04, "centre's_neighbours": [{"atoms": "Ge8–Ge10", "group": "GeH₂(Ge), which leaves", "length_ang": 2.443, "bond_order": 0.98, "charge": 0.17}, {"atoms": "Ge8–Ge7", "group": "GeH₂(Ge)", "length_ang": 2.44, "bond_order": 0.98, "charge": 0.17, "angle_from_the_leaving_atom": 108}, {"atoms": "Ge8–Ge9", "group": "GeH₂(Ge)", "length_ang": 2.44, "bond_order": 0.98, "charge": 0.16, "angle_from_the_leaving_atom": 108}, {"atoms": "Ge8–H27", "group": "H", "length_ang": 1.553, "bond_order": 0.96, "charge": -0.06, "angle_from_the_leaving_atom": 110}]}, {"point": "held point 1", "what": "No lower saddle was found for this part, in which Ge8–F11 forms, Ge8–Ge10 breaks, H32 moves from O14 to F12 and H35 moves from F11 to O14. In its place this is the structure relaxed with Ge8–Ge10 held apart, from which DFT falls to the bonded side when it's let go.", "force_left_on_that_bond_eV_per_ang": 0.1, "free_energy_at_25_C_kJ_per_mol": {"ωB97M-V": 158.1, "PBE0-D3(BJ)": 167.4, "r²SCAN-D4": 156.6, "LC-ωPBE-D3(BJ)": 190.6, "ωB97M-V in C-PCM": 155.2}, "energy_without_thermal_terms_by_ωB97M-V_kJ_per_mol": 94.0, "centre": "Ge8", "centre's_charge": 0.6, "centre's_neighbours": [{"atoms": "Ge8–Ge10", "group": "GeH₂(Ge), which leaves", "length_ang": 4.397, "bond_order": 0, "charge": -0.41}, {"atoms": "Ge8–Ge7", "group": "GeH₂(Ge)", "length_ang": 2.448, "bond_order": 0.96, "charge": 0.16, "angle_from_the_leaving_atom": 71}, {"atoms": "Ge8–Ge9", "group": "GeH₂(Ge)", "length_ang": 2.45, "bond_order": 0.96, "charge": 0.15, "angle_from_the_leaving_atom": 72}, {"atoms": "Ge8–F11", "group": "F", "length_ang": 1.86, "bond_order": 0.53, "charge": -0.59, "hydrogen_bonds_accepted": 1, "angle_from_the_leaving_atom": 163}, {"atoms": "Ge8–H27", "group": "H", "length_ang": 1.551, "bond_order": 0.94, "charge": -0.08, "angle_from_the_leaving_atom": 97}], "other_imaginary_modes_counted_as_real_per_cm": ["14i"]}, {"point": "intermediate 1", "what": "an intermediate with the bond broken and a new group on the centre", "molecules": "Ge₁₀H₁₆F⁻ + HF + 3 H₂O", "free_energy_at_25_C_kJ_per_mol": {"ωB97M-V": 150.7, "PBE0-D3(BJ)": 152.1, "r²SCAN-D4": 144.2, "LC-ωPBE-D3(BJ)": 177.7, "ωB97M-V in C-PCM": 144.9}, "energy_without_thermal_terms_by_ωB97M-V_kJ_per_mol": 83.5, "centre": "Ge8", "centre's_charge": 0.57, "centre's_neighbours": [{"atoms": "Ge8–Ge10", "group": "GeH₂(Ge), which leaves", "length_ang": 3.781, "bond_order": 0.06, "charge": -0.3}, {"atoms": "Ge8–Ge7", "group": "GeH₂(Ge)", "length_ang": 2.447, "bond_order": 0.96, "charge": 0.16, "angle_from_the_leaving_atom": 88}, {"atoms": "Ge8–Ge9", "group": "GeH₂(Ge)", "length_ang": 2.446, "bond_order": 0.96, "charge": 0.15, "angle_from_the_leaving_atom": 78}, {"atoms": "Ge8–F11", "group": "F", "length_ang": 1.873, "bond_order": 0.51, "charge": -0.65, "hydrogen_bonds_accepted": 0, "angle_from_the_leaving_atom": 171}, {"atoms": "Ge8–H27", "group": "H", "length_ang": 1.552, "bond_order": 0.93, "charge": -0.1, "angle_from_the_leaving_atom": 75}]}, {"point": "saddle 1", "what": "Between the two ends of its descents, H32 moves from F12 to Ge10.", "unstable_mode_per_cm": "1230i", "that_mode_mostly_changes": ["F12–H32", "Ge10–H32"], "free_energy_at_25_C_kJ_per_mol": {"ωB97M-V": 152.5, "PBE0-D3(BJ)": 156.2, "r²SCAN-D4": 142.9, "LC-ωPBE-D3(BJ)": 169.7, "ωB97M-V in C-PCM": 149.4}, "energy_without_thermal_terms_by_ωB97M-V_kJ_per_mol": 100.7, "centre": "Ge8", "centre's_charge": 0.56, "centre's_neighbours": [{"atoms": "Ge8–Ge10", "group": "GeH₃(Ge), which leaves", "length_ang": 3.808, "bond_order": 0.05, "charge": -0.08}, {"atoms": "Ge8–Ge7", "group": "GeH₂(Ge)", "length_ang": 2.449, "bond_order": 0.96, "charge": 0.17, "angle_from_the_leaving_atom": 86}, {"atoms": "Ge8–Ge9", "group": "GeH₂(Ge)", "length_ang": 2.449, "bond_order": 0.96, "charge": 0.15, "angle_from_the_leaving_atom": 78}, {"atoms": "Ge8–F11", "group": "F", "length_ang": 1.88, "bond_order": 0.5, "charge": -0.61, "hydrogen_bonds_accepted": 1, "angle_from_the_leaving_atom": 173}, {"atoms": "Ge8–H27", "group": "H", "length_ang": 1.547, "bond_order": 0.94, "charge": -0.08, "angle_from_the_leaving_atom": 77}], "other_changing_bonds": [{"atoms": "Ge10–H32", "length_ang": 1.82, "bond_order": 0.58}, {"atoms": "F12–H32", "length_ang": 1.196, "bond_order": 0.34}]}, {"point": "the products' complex", "molecules": "Ge₁₀H₁₇F₂⁻ + 3 H₂O", "free_energy_at_25_C_kJ_per_mol": {"ωB97M-V": 60.5, "PBE0-D3(BJ)": 85.3, "r²SCAN-D4": 64.9, "LC-ωPBE-D3(BJ)": 73.9, "ωB97M-V in C-PCM": 65.2}, "energy_without_thermal_terms_by_ωB97M-V_kJ_per_mol": -7.7, "centre": "Ge8", "centre's_charge": 0.65, "centre's_neighbours": [{"atoms": "Ge8–Ge10", "group": "GeH₃(Ge), which leaves", "length_ang": 4.686, "bond_order": 0, "charge": 0.27}, {"atoms": "Ge8–Ge7", "group": "GeH₂(Ge)", "length_ang": 2.437, "bond_order": 0.96, "charge": 0.15}, {"atoms": "Ge8–Ge9", "group": "GeH₂(Ge)", "length_ang": 2.437, "bond_order": 0.96, "charge": 0.15}, {"atoms": "Ge8–F11", "group": "F", "length_ang": 2.205, "bond_order": 0.23, "charge": -0.65, "hydrogen_bonds_accepted": 2}, {"atoms": "Ge8–F12", "group": "F", "length_ang": 1.919, "bond_order": 0.44, "charge": -0.69, "hydrogen_bonds_accepted": 0}, {"atoms": "Ge8–H27", "group": "H", "length_ang": 1.545, "bond_order": 0.93, "charge": -0.1}]}], "barrier": {"at_25_C_kJ_per_mol": {"ωB97M-V": 158.1, "PBE0-D3(BJ)": 167.4, "r²SCAN-D4": 156.6, "LC-ωPBE-D3(BJ)": 190.6, "ωB97M-V in C-PCM": 155.2}, "range_over_the_methods_kJ_per_mol": 35.4, "that_range_as_percent_of_ωB97M-V's_barrier": 22, "by_ωB97M-V_it_runs": "from the separate reactants to held point 1", "its_parts_by_ωB97M-V_kJ_per_mol": {"energy_in_a_vacuum": 17.3, "the_continuum": 76.7, "zero_point_energy": 3.8, "thermal_enthalpy": -2.1, "minus_T_times_entropy": 62.4}, "the_same_rise_by_the_structures'_B3LYP-D4_kJ_per_mol": 172.8}, "rates": [{"celsius": 25, "barrier_by_ωB97M-V_kJ_per_mol": 158.1, "log10_of_the_rate_per_second_with_1_mol_per_L_of_etchant": {"ωB97M-V": -14.9, "PBE0-D3(BJ)": -16.5, "r²SCAN-D4": -14.6, "LC-ωPBE-D3(BJ)": -20.6, "ωB97M-V in C-PCM": -14.4}, "log10_of_the_dilute_rate_constant_from_the_separate_reactants_by_ωB97M-V_L_per_mol_s": -14.9}, {"celsius": 80, "barrier_by_ωB97M-V_kJ_per_mol": 169.6, "log10_of_the_rate_per_second_with_1_mol_per_L_of_etchant": {"ωB97M-V": -12.2, "PBE0-D3(BJ)": -13.6, "r²SCAN-D4": -12.0, "LC-ωPBE-D3(BJ)": -17.0, "ωB97M-V in C-PCM": -11.8}}], "net_reaction": {"about": "That bond's reaction with the neutral reagent, between separate molecules in the continuum with no explicit water, each at 1 mol/L but for water, which is pure. Against eight measured equilibria, ωB97M-V's net reactions are 28 kJ/mol (109%) too favourable for the four in which HF replaces a borate's OH, and 6 (47%) off on average for the rest. Against the NBS tables (Wagman et al., J. Phys. Chem. Ref. Data 11, Suppl. 2, 1982), ωB97M-V in SMD hydrates a lone HF 14 kJ/mol (43%) too weakly, and a water 4 kJ/mol (16%) too strongly, which by itself makes the side with HF too high.", "smiles": "F + [GeH2]1[GeH]2[GeH2][GeH]3[GeH2][GeH]1[GeH2][GeH]([GeH2]2)[GeH2]3 >> [F][GeH]1[GeH2][GeH]2[GeH2][GeH]([GeH3])[GeH2][GeH]([GeH2]1)[GeH2]2", "free_energy_at_25_C_kJ_per_mol": {"ωB97M-V": 12.4, "PBE0-D3(BJ)": 27.4, "r²SCAN-D4": 14.9, "LC-ωPBE-D3(BJ)": 18.9, "ωB97M-V in C-PCM": 21.7}, "energy_without_thermal_terms_by_ωB97M-V_kJ_per_mol": -13.3}, "starts_in_the_search": 9352, "doubts": ["Some of these results are doubtful; see the notes after them."], "series": ["MH–M′ in a ten-atom cage, as on a (111) face, in which what changes is the elements", "GeH–Ge at a corner of a ten-atom cage cut from germanium and capped with H, as on a (111) face with each etchant"], "structures_ang": {"the separate cluster": ["Ge -1.566 -1.722 1.579", "Ge -0.397 -2.368 -0.465", "Ge -1.221 -1.020 -2.326", "Ge -0.829 1.345 -1.867", "Ge -1.996 1.979 0.180", "Ge -1.174 0.641 2.050", "Ge 1.222 1.018 2.327", "Ge 2.399 0.383 0.285", "Ge 1.996 -1.979 -0.183", "Ge 1.566 1.723 -1.577", "H -3.085 -1.989 1.428", "H -1.077 -2.589 2.766", "H -0.651 -3.872 -0.757", "H -2.734 -1.277 -2.541", "H -0.509 -1.432 -3.639", "H -1.352 2.201 -3.052", "H -3.522 1.771 0.009", "H -1.782 3.486 0.470", "H -1.921 1.045 3.350", "H 1.754 0.193 3.526", "H 1.493 2.508 2.656", "H 3.922 0.628 0.463", "H 2.546 -2.853 0.972", "H 2.758 -2.403 -1.464", "H 1.837 3.226 -1.313", "H 2.324 1.357 -2.878"], "the reactants' complex": ["Ge -1.657 0.461 -1.964", "Ge -1.385 -1.960 -1.826", "Ge 0.356 -2.638 -3.399", "Ge 2.457 -1.540 -2.818", "Ge 2.155 0.882 -2.917", "Ge 0.426 1.561 -1.330", "Ge 1.172 0.916 0.901", "Ge 1.376 -1.512 1.030", "Ge -0.715 -2.614 0.427", "Ge 3.099 -2.204 -0.558", "F -0.410 1.663 4.979", "F -1.429 -0.135 4.006", "O -0.897 3.977 3.604", "O -2.188 3.188 1.231", "O -2.747 0.574 1.824", "H -2.013 0.855 -3.420", "H -2.837 0.932 -1.080", "H -2.723 -2.659 -2.196", "H 0.534 -4.178 -3.366", "H -0.060 -2.269 -4.845", "H 3.563 -1.966 -3.822", "H 1.763 1.305 -4.356", "H 3.490 1.598 -2.591", "H 0.234 3.103 -1.387", "H 2.566 1.547 1.156", "H 0.232 1.462 1.993", "H 1.794 -1.931 2.466", "H -1.832 -2.269 1.443", "H -0.525 -4.151 0.487", "H 3.301 -3.740 -0.500", "H 4.459 -1.563 -0.181", "H -0.904 0.777 4.504", "H -0.719 3.140 4.084", "H -1.333 3.699 2.768", "H -2.363 2.227 1.399", "H -1.534 3.200 0.516", "H -2.240 0.282 2.623", "H -2.465 -0.022 1.114"], "held point 1": ["Ge 0.323 -1.291 1.871", "Ge -0.042 -1.490 -0.534", "Ge -2.255 -2.406 -1.016", "Ge -4.051 -0.969 -0.165", "Ge -3.672 -1.001 2.258", "Ge -1.515 -0.024 2.860", "Ge -1.401 2.291 2.084", "Ge 0.012 2.510 0.096", "Ge 0.254 0.712 -1.549", "Ge -4.026 1.327 -1.178", "F 1.692 2.529 0.892", "F 4.595 1.799 -2.023", "O 3.798 -1.413 -0.212", "O 3.940 1.237 0.206", "O 4.239 -0.812 -2.865", "H 0.392 -2.700 2.513", "H 1.678 -0.600 2.163", "H 1.058 -2.410 -1.137", "H -2.348 -2.596 -2.556", "H -2.291 -3.842 -0.420", "H -5.330 -1.865 -0.335", "H -3.717 -2.436 2.853", "H -4.768 -0.203 3.019", "H -1.344 0.009 4.404", "H -0.743 3.204 3.150", "H -2.795 2.875 1.776", "H -0.002 3.928 -0.532", "H 1.674 0.871 -2.141", "H -0.753 0.969 -2.691", "H -4.658 0.789 -2.557", "H -5.463 1.691 -0.554", "H 4.296 1.589 -1.043", "H 3.942 -1.323 -1.186", "H 2.922 -1.820 -0.126", "H 3.081 1.652 0.447", "H 3.791 0.252 0.165", "H 5.061 -1.173 -3.232", "H 4.425 0.138 -2.707"], "intermediate 1": ["Ge 2.531 2.939 -0.456", "Ge 1.978 1.319 1.279", "Ge 3.040 -0.832 0.818", "Ge 2.160 -1.756 -1.274", "Ge 2.945 -0.185 -2.983", "Ge 1.964 2.028 -2.648", "Ge -0.468 1.955 -2.842", "Ge -1.588 1.352 -0.751", "Ge -0.432 0.934 1.363", "Ge -0.304 -2.173 -1.222", "F -2.434 2.974 -0.348", "F -1.497 -2.853 3.468", "O -2.409 -3.146 1.270", "O -4.080 -1.022 1.393", "O -2.954 -0.508 3.870", "H 4.043 3.276 -0.394", "H 1.771 4.269 -0.218", "H 2.417 1.870 2.663", "H 4.581 -0.639 0.783", "H 2.758 -1.770 2.023", "H 2.986 -3.064 -1.511", "H 4.491 -0.015 -3.024", "H 2.541 -0.660 -4.406", "H 2.472 3.006 -3.745", "H -1.016 3.349 -3.248", "H -0.919 0.958 -3.935", "H -2.862 0.491 -0.952", "H -0.694 -0.532 1.763", "H -1.117 1.824 2.433", "H -0.613 -0.589 -1.274", "H -0.417 -2.329 -2.812", "H -1.855 -2.999 2.501", "H -1.740 -2.968 0.556", "H -3.059 -2.392 1.209", "H -3.779 -0.358 0.752", "H -3.724 -0.720 2.264", "H -2.359 0.254 3.794", "H -2.361 -1.288 3.843"], "saddle 1": ["Ge 0.926 1.779 -3.228", "Ge -0.659 -0.011 -2.752", "Ge 0.450 -2.183 -2.843", "Ge 2.194 -2.303 -1.136", "Ge 3.828 -0.577 -1.710", "Ge 2.814 1.646 -1.689", "Ge 2.046 2.276 0.541", "Ge -0.222 1.502 1.047", "Ge -1.652 0.311 -0.545", "Ge 1.274 -1.999 1.129", "F -1.134 3.144 1.133", "F -1.181 -3.403 2.169", "O -4.085 0.085 2.337", "O -3.553 2.818 2.464", "O -2.211 -1.431 3.636", "H 1.424 1.661 -4.691", "H 0.234 3.159 -3.101", "H -1.818 0.037 -3.785", "H -0.613 -3.294 -2.636", "H 1.030 -2.395 -4.266", "H 2.899 -3.683 -1.294", "H 5.008 -0.581 -0.703", "H 4.457 -0.805 -3.111", "H 3.881 2.697 -2.105", "H 2.017 3.820 0.678", "H 2.988 1.737 1.643", "H -0.422 1.060 2.516", "H -2.044 -1.046 0.082", "H -2.946 1.155 -0.651", "H 2.591 -1.949 1.991", "H 1.003 -0.441 1.020", "H -0.184 -2.900 1.741", "H -4.070 -0.192 1.409", "H -3.403 -0.480 2.780", "H -3.706 1.846 2.411", "H -2.711 2.961 1.988", "H -1.850 -2.184 3.105", "H -2.596 -1.840 4.425"], "the products' complex": ["Ge 1.206 -1.656 0.581", "Ge 0.127 -1.552 -1.604", "Ge -2.032 -2.670 -1.383", "Ge -3.418 -1.649 0.347", "Ge -2.224 -1.460 2.467", "Ge -0.064 -0.354 2.205", "Ge -0.368 1.992 1.595", "Ge 0.003 2.447 -0.771", "Ge -0.160 0.712 -2.475", "Ge -4.254 0.527 -0.379", "F 2.011 1.614 -0.402", "F -1.684 3.290 -1.126", "O 3.422 1.424 1.793", "O 3.605 0.249 -1.962", "O 5.405 0.167 0.217", "H 1.166 -3.137 1.045", "H 2.694 -1.258 0.530", "H 0.982 -2.353 -2.625", "H -2.797 -2.641 -2.731", "H -1.805 -4.164 -1.035", "H -4.657 -2.559 0.572", "H -2.007 -2.878 3.056", "H -3.107 -0.690 3.482", "H 0.672 -0.400 3.574", "H 0.631 2.850 2.411", "H -1.785 2.454 2.014", "H 0.799 3.721 -1.130", "H 0.935 0.977 -3.539", "H -1.518 0.812 -3.211", "H -5.798 0.510 -0.453", "H -3.846 1.644 0.602", "H -3.723 0.898 -1.777", "H 2.971 0.790 2.369", "H 3.187 -0.613 -2.108", "H 2.831 1.506 0.998", "H 2.950 0.754 -1.411", "H 4.788 0.575 0.864", "H 4.861 0.119 -0.599"]}, "notes_on_the_results": {"doubts": ["The highest point of the climb is held point 1, and no saddle, so the barrier is only a rough one."]}, "run_times": ["search by a learned potential (OrbMol-v2) plus a model of solvation (38 atoms): 857 s on 32 vCPUs (AMD EPYC).", "convergence of saddles, with the descents to their ends, by B3LYP-D4 in C-PCM water, in PySCF, 2 runs (38 atoms): 5,689 to 8,251 s each on 32 vCPUs (Intel Xeon).", "relaxation of the lowest candidates by B3LYP-D4 in C-PCM water, in PySCF, 4 runs (28 to 38 atoms): 1,438 to 4,221 s each on 32 vCPUs (AMD EPYC).", "vibrations by B3LYP-D4 in C-PCM water, in PySCF, 19 runs (26 to 38 atoms): 1,278 to 4,483 s each on 32 vCPUs (AMD EPYC, Intel Xeon).", "search by a learned potential (OrbMol-v2) plus a model of solvation, 3 runs (12 to 28 atoms): 34 to 460 s each on 16 vCPUs (AMD EPYC, Intel Xeon).", "relaxation of the lowest candidates by B3LYP-D4 in C-PCM water, in PySCF (26 atoms): 186 s on 16 vCPUs (AMD EPYC).", "relaxation of the lowest candidates by B3LYP-D4 in C-PCM water, in PySCF, 2 runs (2 to 12 atoms): 12 to 105 s each on 4 vCPUs (AMD EPYC).", "vibrations by B3LYP-D4 in C-PCM water, in PySCF, 2 runs (2 to 12 atoms): 7 to 189 s each on 4 vCPUs (AMD EPYC).", "search by a learned potential (OrbMol-v2) plus a model of solvation (2 atoms): 11 s on 4 vCPUs (AMD EPYC).", "def2-TZVPD single points in PySCF, in four functionals in SMD water, and in ωB97M-V also in C-PCM and a vacuum, 5 runs (38 atoms): 779 to 1,287 s each on 32 vCPUs (AMD EPYC, Intel Xeon).", "def2-TZVPD single points in PySCF, in four functionals in SMD water, and in ωB97M-V also in C-PCM and a vacuum (26 atoms): 1,118 s on 8 vCPUs (AMD EPYC).", "def2-TZVPD single points in PySCF, in four functionals in SMD water, and in ωB97M-V also in C-PCM and a vacuum, 2 runs (2 to 12 atoms): 11 to 116 s each on 4 vCPUs (AMD EPYC, Intel Xeon).", "def2-TZVPD single points in PySCF, in four functionals in SMD water, and in ωB97M-V also in C-PCM and a vacuum (28 atoms): 1,002 s on 16 vCPUs (AMD EPYC)."]}